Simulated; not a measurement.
{"formula": "Sr4Nb2O9", "space_group": "P6_3/m", "property": "point defect", "of": {"defect": "Ti on Nb's site"}, "method": {"name": "r²SCAN supercell at one k-point, searched from several starting structures in PBEsol, relaxed in VASP, given its energies by single points in our DFT code, corrected for its size, and set against HSE06's band edges", "program": "VASP 6.6.1 for the supercells' structures, with our DFT code for their energies, our DFT code for the band edges and the permittivity, and pydefect 0.10.1 for the correction", "known_error": "Twenty-four acceptors' levels were 0.26 eV from measured ones on average, and mostly too deep; formation energies were 0.5 eV off for Schottky and Frenkel pairs, nearly all in halides, and a like calculation of neutral oxygen vacancies was 0.8 eV off. All those tests but the oxygen vacancies' had VASP's energies for the supercells, and not our DFT code's. The cells weren't relaxed again in our DFT code, which would usually change the energies only slightly. A capture's relaxation and emission peak are more sensitive to that."}, "notes": ["Charges from +1 to −1 were calculated, in a supercell of 90 atoms whose images lie 10.2 Å apart. There, at one mean-value k-point, away from Γ, VASP relaxed nine defect structures with PBEsol, and then, with r²SCAN, the best at each charge that the defect held. A relaxation stops, often at its first step in the second functional, once it is predicted to gain under 4 meV more in the first or 8 meV in the second, and that gain is counted. One that runs out of steps may have up to 50 meV left. The size correction (after Kumagai and Oba) uses a static permittivity of 16.5 to 19.6 by axis. Of two sites it is on the one that is lowest at a charge of −1, by 0.00 eV in PBEsol. Its other charges were started only there, and on another site its levels may differ.", "Where Ti has a partly filled d or f shell, its levels are less sure, since r²SCAN misplaces such a shell.", "This Ti has no valence electron left to give once the defect's charge is −1, so at +1 the further holes are on the host's atoms, some of which may have formed a new bond. Only the nearest neighbours are listed, so longer bonds may be left out. In such a compound of Nb, HSE06's gap may be too wide as well as too narrow, and the levels' depths err with it. The edges' error also passes into the formation energies of charged states, and of those with a shallow or localised carrier.", "The remaining notes are on the crystal's structure and ground state.", "In a wide-gap oxide of Ti, V, Nb, Ta, Mo or W, the gap in r²SCAN is typically 0 to 15% below the measured edge of absorption, by our tests."], "structure": {"cell": {"a": 5.883, "c": 15.692}, "sites": [["Sr", "2a", 0, 0, 0.25], ["Sr", "2b", 0, 0, 0], ["Sr", "4f", "1/3", "2/3", 0.1389], ["Nb", "4f", "1/3", "2/3", 0.6542], ["O", "6h", 0.448, 0.0374, 0.25], ["O", "12i", 0.0826, 0.3501, 0.6032]], "relaxed_in": "r²SCAN", "starting_structure": "a calculated one from the Materials Project"}, "values": {"host_band_gap_eV": 5.42, "stable_charges": [1, -1], "further_charges_may_be_stable": true, "transition_levels": [{"charges": "+1/-1", "above_valence_band_eV": 1.41, "below_conduction_band_eV": 4.0}], "formation_energy_with_fermi_level_at_valence_band_top_eV": {"+1": 0.3, "0": 1.75, "-1": 3.12}, "formation_energy_with_fermi_level_in_mid_gap_eV": 0.41, "growth_for_these_energies": {"favours_the_defect": "most", "chemical_potentials_from_elements_at_0_K_eV": {"Ti": -9.02, "Nb": -8.92}, "in_equilibrium_with": ["O₂ gas at 1000 K and 1 bar", "solid Sr₂TiO₄ from the Materials Project"]}, "capture_of_a_carrier": {"charge_before": 0, "captures": "electron", "zero_phonon_line_eV": 4.04, "relaxation_energy_eV": 1.44, "mean_phonon_energy_meV": 52, "huang_rhys_factor": 27.8, "classical_barrier_to_nonradiative_capture_eV": 1.18, "emission_peak_if_radiative_eV": 2.6, "emission_width_at_300_K_eV": 0.74}}, "ground_state": {"method": "r²SCAN", "program": "our DFT code", "energy_above_hull_meV_per_atom": 0, "magnetic_order": "none"}, "notes_on_the_results": {"notes": ["Aligned by the mean electrostatic potential, HSE06's valence-band top lies 0.75 eV below r²SCAN's, and its conduction-band bottom 0.36 eV above r²SCAN's, whose gap is 4.30 eV with the supercell's settings. Unless it is said below, a deep level stays put while those edges move, so its depth changes by that edge's shift.", "The formation energies and levels are from single points in our DFT code with r²SCAN, at the same k-point, on the structures that VASP relaxed: the perfect cell's and the defect's at charges of +1, 0 and −1. The elements' energies are our DFT code's too, as the chemical potentials are. The structures, the spins, the orbitals that decide which states count and the relaxation that follows a capture are VASP's. So are r²SCAN's own gap and band edges above, and the energy by which the perfect crystal traps a carrier, which therefore compares only roughly with the energies here.", "The level (+1/−1) takes more than one electron at once, but there the charge 0 lies 0.04 eV higher, so near that a negative U isn't shown.", "At a charge of −1, it has 6 O at 1.84 to 2.25 Å, where Nb had 6 O at 1.88 to 2.17 Å. At a charge of +1, it has 5 O at 1.77 to 2.02 Å, where Nb had 6 O at 1.88 to 2.17 Å, and lies 0.4 Å off the site, and one O atom has moved 1.1 Å off its site.", "At a charge of 0 the defect can capture an electron from the conduction-band bottom, which frees 4.04 eV. The atoms then move, by 4.4 amu^½ Å in mass-weighted distance, and give 1.44 eV to phonons, so the emission peaks at 2.60 eV. Of that relaxation, 0.30 eV is the correction for the cell's size, mostly for the ions' polarisation beyond it. The motion and its forces are only those within the cell. By the forces that set off that motion, the phonons' mean energy is 52 meV, and so the Huang–Rhys factor is 28. That makes the band 0.64 eV wide at half its height in the cold, and 0.74 eV at 300 K. The two states' parabolas cross 1.2 eV up, which is the classical barrier to capture without light. Any error in HSE06's gap passes into these energies. This capture is at the level (0/−1), 1.37 eV above the valence-band top and 4.04 eV below the conduction-band bottom. That isn't among the levels above, since the state at a charge of 0 misses being stable by 0.04 eV where it comes nearest. In that state, with one unpaired electron and 84% of the atoms' spin on two O, it has 5 O at 1.81 to 2.13 Å, where Nb had 6 O at 1.88 to 2.17 Å. Stiff modes rule the phonons' mean energy, so the Huang–Rhys factor is a lower bound. The electron is taken from its band's edge, though by this method it first traps itself in this crystal, by 0.85 eV, which would lower the zero-phonon line by as much. In our tests in GaN, this method's emission peaks were 0.15 to 0.9 eV too low.", "O₂ is taken as no richer than at 1000 K and 1 bar, and all else is at 0 K. With the Fermi level less than 2.29 eV below the conduction-band bottom its energy is below zero, so it would form until it had pushed the Fermi level back.", "The remaining notes are on the crystal's structure and ground state.", "The crystal's relaxation began in space group P-1 with 30 atoms in the primitive cell, and ended within 0.03 Å of the higher symmetry of space group P6_3/m."]}, "run_times": {"this_property": ["Our DFT code, r²SCAN single point, 2 runs (30 atoms): 16 s (24 k-points) and 48 s (112 k-points) on 16 vCPUs (Intel Xeon).", "Our DFT code, r²SCAN single point, 4 runs (90 atoms, 1 k-point): from 73 s (charged cell) to 2.4 min (spin-polarised) on 4 vCPUs, summing to 7.5 min.", "Our DFT code, HSE06 single point with band energies (30 atoms, 16 k-points, bands at 1 k-point): 4.0 min on 16 vCPUs (Intel Xeon).", "Our DFT code, r²SCAN single point with band energies (30 atoms, 50 k-points, bands at 4 k-points): 13 s on 16 vCPUs (Intel Xeon).", "Our DFT code, r²SCAN DFPT Γ-point phonons, permittivity and Born charges with their ground state (30 atoms, 24 k-points, 32-point k-mesh for the field's response in a reduced basis): 37 min on 16 vCPUs (Intel Xeon).", "pydefect, finite-size charge corrections, 10 runs: 2 to 3 s each on 4 vCPUs (AMD EPYC), summing to 23 s.", "Its runs, timed or not, include those on the perfect crystal, and any on an element, but not those behind its hull of competing phases."]}}